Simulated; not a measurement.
{"formula": "C32H32N6O2", "space_group": "P-1", "property": "relaxed structure and formation energy", "method": {"name": "r²SCAN+rVV10", "program": "dft", "known_error": "On molecular and organic crystals with hydrogen in our tests, none with a Hubbard U, it put 14 formation energies 0.1 eV per atom below their measured enthalpies, and made volumes 5% too small, on average. Its competing phases and elements may have used any of our builds. Put on one zero, their energies agreed within 0.13 meV per atom in nine of ten, but about one magnetic run in fifty ended in another state."}, "notes": ["The hull is built from a list of measured and predicted phases of these elements, in the same method. Most of those were relaxed by a learned potential and then loosely by DFT, which in a few left the potential's cell as it was.", "The formation energy leaves out zero-point energy, which matters with so much hydrogen.", "The cohesive energy is relative to free atoms, and not to free molecules.", "An organic compound can lie far above the hull and still keep, since its bonds change only over high barriers.", "The groups are judged by their atoms' distances, and leave out bonds to metals.", "A label such as C1 counts that element's sites, in the structure's order.", "The formation energy is relative to graphite, H₂ molecules, O₂ molecules and N₂ molecules.", "Our list of phases has no other structure of this formula, so none was compared.", "In a crystal of molecules, the gap in r²SCAN+rVV10 was typically 35 to 45% narrower than by G₀W₀ in our tests."], "caution": "Some of these results are doubtful; see the notes after them.", "structure": {"cell": {"a": 8.166, "b": 9.196, "c": 9.521, "alpha": 89.04, "beta": 69.04, "gamma": 80.92}, "sites": [["C", "2i", -0.0372, 0.238, 0.1754], ["C", "2i", -0.0172, 0.1499, 0.4673], ["C", "2i", -0.032, 0.306, 0.4189], ["C", "2i", 0.0895, 0.1679, 1.0271], ["C", "2i", 0.1658, 0.9194, 0.4756], ["C", "2i", 0.1516, 0.0679, 0.4424], ["C", "2i", 0.0948, 0.4485, 0.1986], ["C", "2i", 0.1781, 0.1604, 0.7701], ["C", "2i", 0.2239, 0.0513, 0.0227], ["C", "2i", 0.2567, 0.4904, 0.2182], ["C", "2i", 0.3153, 0.0447, 0.7543], ["C", "2i", 0.3142, 0.6223, 0.1626], ["C", "2i", 0.3383, 0.9886, 0.8841], ["C", "2i", 0.4452, 0.4402, 0.7482], ["C", "2i", 0.4659, 0.6565, 0.1786], ["C", "2i", 0.5125, 0.5677, 0.6952], ["H", "2i", 0.1001, 0.8476, 0.7548], ["H", "2i", -0.0187, 0.5382, 0.2484], ["H", "2i", 0.142, 0.6833, 0.8448], ["H", "2i", 0.036, 0.3711, 0.4692], ["H", "2i", 0.1728, 0.6409, 0.5428], ["H", "2i", 0.1566, 0.2066, 0.6712], ["H", "2i", 0.1176, 0.447, 0.078], ["H", "2i", 0.2969, 0.8574, 0.4575], ["H", "2i", 0.2383, 0.6946, 0.1085], ["H", "2i", 0.2363, 1.0126, 0.1274], ["H", "2i", 0.2895, 0.2273, 0.3516], ["H", "2i", 0.3267, 0.4167, 0.7327], ["H", "2i", 0.4032, 0, 0.644], ["H", "2i", 0.4489, 0.6467, 0.6367], ["H", "2i", 0.4451, 0.8984, 0.8754], ["H", "2i", 0.5147, 0.7576, 0.1358], ["O", "2i", 0.3027, 0.1272, 0.3933], ["N", "2i", 0.0669, 0.222, 0.9031], ["N", "2i", 0.0559, 0.3062, 0.2552], ["N", "2i", 0.3424, 0.3976, 0.2878]], "relaxed_in": "r²SCAN+rVV10", "before_relaxation": {"source": "a measured one from the Crystallography Open Database", "space_group": "P-1", "cell": {"a": 8.518, "b": 8.864, "c": 9.628, "alpha": 85.63, "beta": 75.92, "gamma": 80.2}, "sites": [["C", "2i", 0.0081, 0.2202, 0.1301], ["C", "2i", 0.009, 0.1467, 0.4348], ["C", "2i", 0.019, 0.3023, 0.3618], ["C", "2i", 0.1164, 0.1527, 0.9949], ["C", "2i", 0.1397, 0.8951, 0.4926], ["C", "2i", 0.1514, 0.039, 0.428], ["C", "2i", 0.1526, 0.4286, 0.1427], ["C", "2i", 0.1795, 0.1501, 0.7502], ["C", "2i", 0.2475, 0.0368, 0.0009], ["C", "2i", 0.2937, 0.4733, 0.1906], ["C", "2i", 0.3126, 0.0365, 0.7464], ["C", "2i", 0.3227, 0.6234, 0.1712], ["C", "2i", 0.3466, 0.9779, 0.8755], ["C", "2i", 0.4437, 0.4505, 0.7318], ["C", "2i", 0.4555, 0.6621, 0.2098], ["C", "2i", 0.4823, 0.596, 0.7138], ["H", "2i", 0.0458, 0.8587, 0.8114], ["H", "2i", 0.0594, 0.5098, 0.1643], ["H", "2i", 0.0758, 0.7004, 0.8935], ["H", "2i", 0.0776, 0.3594, 0.4088], ["H", "2i", 0.0905, 0.6413, 0.6311], ["H", "2i", 0.156, 0.188, 0.6635], ["H", "2i", 0.1833, 0.4181, 0.0396], ["H", "2i", 0.2348, 0.8241, 0.4872], ["H", "2i", 0.2528, 0.6976, 0.1323], ["H", "2i", 0.2678, 0.9995, 0.0888], ["H", "2i", 0.2985, 0.1577, 0.3306], ["H", "2i", 0.3523, 0.4284, 0.7055], ["H", "2i", 0.3778, 0.0002, 0.6596], ["H", "2i", 0.4154, 0.6714, 0.6731], ["H", "2i", 0.4347, 0.9003, 0.8772], ["H", "2i", 0.477, 0.7623, 0.1969], ["O", "2i", 0.305, 0.0702, 0.3656], ["N", "2i", 0.0816, 0.2093, 0.8709], ["N", "2i", 0.1041, 0.2855, 0.2109], ["N", "2i", 0.3892, 0.3641, 0.2485]]}}, "values": {"formation_energy_eV_per_atom": -0.06, "energy_above_hull_meV_per_atom": 197, "cohesive_energy_eV_per_atom": 5.0, "band_gap_eV": 2.68, "gap_is_direct": false, "least_direct_gap_eV": 2.7, "density_g_per_cm3": 1.34, "volume_Å3_per_atom": 9.15, "magnetic_order": "none", "covalent_groups_of_non_metals_per_formula_unit": {"C32H32N6O2": 1}, "dimensions_of_bonding": 0, "is_polar": false, "nearest_neighbours_Å": {"H–O": 1.0, "C–H": 1.08, "C–N": 1.34, "C–O": 1.35, "C–C": 1.38}, "neighbours": {"C1, C3 and C7": "2 H at 1.09 to 1.11 Å (105 to 108° apart), 1 N at 1.45 to 1.46 Å and 1 C at 1.50 to 1.51 Å (N–C–C 109 to 114°)", "C2": "3 C (1 at 1.39, 1 at 1.40 and 1 at 1.50 Å)", "C4 and C10": "1 N at 1.34 Å and 2 C at 1.40 to 1.51 Å", "C5, C9, C11, C12, C13, C14 and C15": "1 H at 1.08 to 1.09 Å and 2 C at 1.38 to 1.40 Å (C–C–C 118 to 122°)", "C6": "1 O at 1.35 Å and 2 C at 1.39 and 1.40 Å", "C8 and C16": "1 H at 1.09 Å, 1 N at 1.34 Å and 1 C at 1.38 to 1.39 Å (N–C–C 123 to 124°)", "H1, H2, H3, H4, H5, H6, H7, H8, H9, H10, H12, H13, H14, H15 and H16": "1 C at 1.08 to 1.11 Å", "H11": "1 O at 1.00 Å, facing 1 N at 1.73 Å (O–H···N 158°)", "O": "1 H at 1.00 Å and 1 C at 1.35 Å", "N1 and N3": "2 C at 1.34 Å (118 to 119° apart)", "N2": "3 C (1 at 1.45 and 2 at 1.46 Å)"}, "lowest_mixture_of_other_formulas": [{"formula": "C", "share_of_atoms": 0.41}, {"formula": "NH3", "space_group": "P2_13", "share_of_atoms": 0.222, "formation_energy_eV_per_atom": -0.365, "structure_is_from": "the Materials Project"}, {"formula": "NH3·H2O", "space_group": "Pbca", "share_of_atoms": 0.194, "formation_energy_eV_per_atom": -0.675}, {"formula": "CH4", "space_group": "I-43m", "share_of_atoms": 0.174, "formation_energy_eV_per_atom": -0.258, "structure_is_from": "the Materials Project"}], "energy_above_that_mixture_meV_per_atom": 197}, "measured": ["The calculation began from the structure of COD 4343986 (Stylianou et al., Inorganic chemistry, 2015, doi:10.1021/acs.inorgchem.5b00571)."], "notes_on_the_results": {"notes": ["DFT reaches this structure both by itself and after a learned potential has taken the relaxation's first steps. No distortion of lower symmetry was looked for, except any that an order of spins or orbitals brings, so the crystal may be unstable against one.", "The crystal's relaxation moved far from the starting structure.", "Its volume ends 5% smaller than in the measured structure from which it began. The calculation leaves out thermal and zero-point expansion.", "The strongest bonds, judged by their lengths, form separate C₃₂H₃₂O₂N₆ groups, and the shortest contact between those is H–H at 2.38 Å. Between atoms other than H it is C–O at 3.10 Å.", "No moments survive from a start with parallel spins.", "The band gap is indirect, from the zone-boundary point k = (0.5, 0.5, 0.5) to the zone-boundary point k = (0, 0.5, −0.5). The least direct gap lies at the zone-boundary point k = (0, 0.5, −0.5). Here k is in the reciprocal axes of the conventional cell."]}, "run_times": {"relaxation_and_ground_state": ["The learned potential PET-MAD, first guess at the structure, which DFT may not use (72 atoms): 38 s on 4 vCPUs (Intel Xeon).", "r²SCAN+rVV10 single point, 2 runs (72 atoms, 18 k-points, spin-polarised): 16 to 43 s each on 16 vCPUs.", "r²SCAN+rVV10 relaxation, 5 runs (72 atoms): from 8 s (12 k-points, 2 steps) to 52 s (18 k-points, 20 steps) on 16 vCPUs (AMD EPYC), summing to 2.1 min.", "r²SCAN+rVV10 single point with band energies, 2 runs (72 atoms, 18 k-points): 25 s (bands at 59 k-points) and 37 s (bands at 78 k-points) on 16 vCPUs (AMD EPYC).", "Together these used 68 vCPU-minutes."]}}